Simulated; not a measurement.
{"film": "Ni", "face": "Ni(111)", "precursor": "Ni(acac)2", "co_reactants": ["(CH3)2NNH2"], "abbreviations": {"Hacac": "acetylacetone (enol), C5H8O2", "acac": "acetylacetonate, C5H7O2"}, "about": "A calculated cycle of thermal atomic layer deposition (ALD), in growth on one face of the film itself, so it says nothing of nucleation on another material. Its values are calculated, and use a measurement only where they say so. The precursor and the process may never have been tried, and volatility wasn't calculated. * marks an adsorbed species, (g) a gas and (s) a solid. Formulas show which atoms are joined, and no multiple bonds.", "caveat": "In rev-vdW-DF2's tests of this slab with Cl, CO and an adatom, a finer k-mesh than the energies' moved an energy of adsorption by up to 0.01 eV (0.8%), a wider cell (where the site was the same) by 0.007 eV (0.4%), and more held layers by 0.01 eV (0.6%), where the percentages are of those energies' mean size. r²SCAN+rVV10 makes the clean slab a stronger magnet than rev-vdW-DF2 does (0.81 μB an atom against 0.65), and can stand apart on it: counted from CH₄ and H₂, it puts a C atom 0.48 eV higher, against at most 0.13 on the pure metals without spin.", "series": ["Thermal ALD on Ni(111) with (CH3)2NNH2, in which the metal's precursor changes", "Thermal ALD on Ni(111) from Ni(acac)2, in which the co-reactant changes", "Thermal ALD from Ni(acac)2 and (CH3)2NNH2, in which the film or its face changes"], "conditions": "Ni(acac)2 at 10 Pa for 2 s, then (CH3)2NNH2 at 100 Pa for 10 s, each followed by 5 s in vacuum.", "method": {"slab": "The slab was cut from the crystal at rev-vdW-DF2's lattice (a = 3.497 Å), and is 6.1 Å thick, with its lowest 50% of atoms held. It's a magnet in rev-vdW-DF2, with up to 0.7 μB on an atom, and the learned potentials that proposed its structures take no spin.", "dft": "Plane-wave PAW DFT in our DFT code. Each adsorbed fragment and each step was calculated alone on a slab about 11 to 14 Å wide. Learned potentials proposed poses and paths, and rev-vdW-DF2 gave the structures and the adsorbates' harmonic vibrations. r²SCAN+rVV10, optB88-vdW and RPBE are single points on those. optB88-vdW is close kin to rev-vdW-DF2, so their agreement shows little. RPBE has no dispersion, and can leave a molecule unbound on those structures, which acts as a false barrier to its landing, so its kinetics means little for bulky precursors.", "network": "The steps were listed by rule: the loss of each ligand, the scissions of small fragments, chosen transfers of H and of ligands, and the ways to volatile products. A step outside that list may be faster. A metal complex or silane that any of our cycles doses is taken only in the pose in which it lands, even where a step makes it on the face. Some have a form that is lower by 0.2 to about 2 eV, so such a step can be far too slow. A larger ligand breaks down only by the one or two routes that a rough search with the learned potential PET-MAD found easiest, and takes H in one order. That choice matters: for one Ru precursor, adding other cycles' carbon fragments cut the growth 7 to 600 times, and the precursor's own deposition thousands of times.", "rates": "Harmonic transition-state theory, on the adsorbates' own modes less a saddle's lowest, with those under 50 cm⁻¹ raised to that, and ideal gases with their full entropy. There's no tunnelling, and equivalent paths count once. Diffusion and a molecule's landing in its adsorbed state are assumed to have no barrier. An atom joins or leaves a solid, with no barrier, as a bare adatom. On a flat face a lone one usually lies well above the solid, so the last ligand may leave more easily at a real step or island. A metal atom can also do so with one of the face's O, as at a kink, and in a further run with one halogen. Either can give etching, which may or may not be real. Where DFT's layers of a compound film's own elements, or of Al or Zn, gather into islands, atoms also pass straight between those and the solids, which can speed etching as well as growth, though a step's values are a lone adatom's. Other atoms first have to leave theirs.", "simulation": "Our own mean-field rate equations, with 15 sites a nm² and nothing fitted to measurements, ran from the clean face for up to 100 cycles. Residues can go on building up for thousands, so even a growth that isn't marked as still changing may later fall, or stop. By-products never return, one with a metal, Si or B but no C or H leaves no faster than its vapour pressure in that functional allows (where it isn't also a reactant, and the calculated solids and 100 Pa of O2 can make it up; RPBE's is often many powers of ten above the others', and can give false etching), and the face keeps its structure. In a cycle, residues stay on top and block the face, and a solid that their chemical potentials favour is only noted. The precursor was also run by itself, on the steps that all its cycles on this face share, and once more with its metal's carbides, nitrides, oxides and phosphides free to grow and one atomic layer of the film within reach. Any carbon of its own can also become graphite, with no barrier, in a third such run, and in no other. In those three its own O, and its N except on a nitride, are crowded as its other fragments are. No other solid has a surface of its own, so the model can miss the growth of an oxide that ends a real window. The cycles ended sooner only where they repeated exactly, or were very slow to integrate. Any others are marked as still changing if their deposit varied by over 5% plus 0.005 atoms a nm² in the last 30, unless they swing. A swing's mean can depend on the time steps. Bare foreign adatoms that are under 1e-20 a site name no solid, unless the face also holds islands of them, or bare carbon chains.", "crowding": "A fragment's binding weakens as in DFT's layers of it, or of one with the same two or more atoms other than H, and steeply beyond the densest, which a small cell can make too sharp for a large ligand. Any other, and NH3, is raised by the layer's spreading pressure times its van der Waals footprint, and if it's volatile by at most its binding. Any attraction in DFT's layers is left out, unless single atoms gather into islands. A gas with a calculated vapour pressure counts as volatile above 1e-4 Pa, a sharp switch that can itself start or stop the growth. Only this cycle's own layers lend their curves, so another cycle on this face may crowd the same fragment differently. A molecule that may lie on top of the layer takes almost no room, so one that evaporates slowly can pile up past a layer. A metal complex's saddle is raised as its reactants are, and any other by the mean of its two sides. There are no hydrogen bonds between unlike species, so NH3 and H2O are hindered too much. In 5678 of our rev-vdW-DF2 calculations of a fragment or a saddle in a layer of another, made after this rule was chosen, the mean rise was 0.52 eV, and 0.80 eV by this rule, whose mean error was 0.50 eV (77% of the rises' mean size). 40% of those layers were of O, CO, Cl or F, and 75% on pure metals. A full layer can jam, since a step's products need their whole size in it, which can give a false lack of growth. Growth can be very sensitive to those sizes: making one residue 7% smaller cut one cycle's a hundredfold, and giving fragments that differ only in H their own sizes, in place of one, moved some onsets by over 200 K, in several functionals alike. The model also assumes that H crowds only H, that bare metal atoms crowd only each other, that a co-reactant's own O, N, halogen, Si, B, Al or Zn species crowd only each other (but for O beside a halide or oxide precursor), and that all the rest crowd each other. In DFT's layers those groups do crowd each other. The assumption stands in for a real layer's defects and for reactions on top of it, so the groups' amounts can add up to more than a real face holds. One further run has a single group. Where a layer was calculated in two cells, and its lone fragment binds more strongly in the wider one than in the narrower, that gain is left out, as is any smaller repulsion."}, "checks_against_measurements": ["This model missed our pass mark against published processes (70% of each outcome right, and temperatures within 50 K, better than guessing their median and 75% in order). So did an earlier version, whose cases guided its changes. It ran at its own doses, on flat faces, and is fitted to no case, but wasn't built blind to any. Growth counted, self-limited or not, at any temperature that the paper tried, unless one foreign solid stayed favoured. The figures are rev-vdW-DF2's. Its new cases are too few for a pass. Of 6 processes that grew the metal, it grew it in 3, but all of those are just old cases with one more dose. In 6 that grew an oxide or a nitride, it grew no metal, but nothing else either. For 7 precursors, its temperatures of decomposition were a mean 219 K from the published ones (42% of the absolute temperature; +162 K with its sign), or 120 K (23%; +40 K) if their carbon can become graphite, against 85 K for guessing their median. Many of the published ones are only upper bounds, and one is disputed. On the old cases, which are no test of the changes, it grew the metal in 19 of the 24 that did (RPBE in 4, and rev-vdW-DF2 in 2 if every adsorbate crowds every other), and wrongly in 3 of the 11 that didn't. It was off by 78 K (16%; +58 K) in 18 lowest reported temperatures of growth, against 47 K for guessing, and by 267 K (50%; +255 K) in 8 of decomposition, or 126 K (24%; +37 K) with graphite, against 86 K. Temperatures outside 50 to 650 °C count as those ends, and without graphite 9 of the 15 precursors didn't decompose below 650 °C. Most of the processes that grew the metal burn the ligands of Ru, Rh or Ir, and none confirms the model's growth from a chloride, or of a silicide or an aluminide.", "The model also missed our pass mark on published processes for Co, Cu, Ni, Pt, W and four nitrides, with no silicide or aluminide among them. They were listed beforehand, but the model was then changed after runs on closely related cycles, and a few weren't calculated. In rev-vdW-DF2 it grew the metal in 13 of 15 that did (7 if every adsorbate crowds every other, and 4 in RPBE), though two of those were only a Cu precursor's own decomposition. The count stayed at 13 until more of nitrogen's steps were added, which made it 14, but that came after these results had been seen, so the gain is no test. It grew the metal in just 2 of 12 more that had been set aside as poorer tests. It grew a conducting nitride in 2 of 10 that did, and only from 450 °C. Of 28 that gave an oxide, another nitride or nothing, it wrongly grew the conductor in 11 (4 with that crowding), and nothing in 14. With O₂ or O₃ as the only co-reactant, all 12 processes of Co, Cu, Ni and W really gave oxides, but it gave the metal in 7. It was off by a mean 122 K (23% of the absolute temperature; +89 K with its sign) in 11 lowest reported temperatures of growth, most of all on the nitrides, against 79 K for guessing their median. In 11 temperatures of decomposition, many only bounds and none on Cu or Ni, it was off by 264 K (51%; +264 K), or 135 K (26%; +84 K) with graphite, against 66 K. Those figures count as 650 °C the 2 that didn't grow below that, and the 7 that didn't decompose (1 with graphite).", "Against the tabulated enthalpies of 26 whole reactions of 12 precursors (halides, carbonyls and RuO₄), for each molecule of precursor, the mean absolute error was 1.57 eV (47% of the mean size) in rev-vdW-DF2, 1.59 (47%) in r²SCAN+rVV10, 1.94 (57%) in optB88-vdW and 1.76 (52%) in RPBE. Every one was too far uphill in every method, so the methods' spread doesn't show this error. VASP repeated three of them in all but RPBE, and was a further 0.05 to 0.36 eV uphill (2% to 13% of the error). In rev-vdW-DF2, 93 differences between them of over 0.3 eV (5.1 on average) were 15% off, and 95% had the right sign. So rev-vdW-DF2 missed our pass mark (0.5 eV and 15%). For 3 that burn two precursors' ligands, the mean absolute error was 5.53 eV (8.9% of the mean size) in rev-vdW-DF2, 4.46 (7.1%) in r²SCAN+rVV10, 5.67 (9.1%) in optB88-vdW and 4.88 (7.8%) in RPBE. So rev-vdW-DF2 missed our pass mark (the same).", "Against 15 barriers of small molecules on Ru, Rh, Ir and NiAl, derived from measurements (three are those of functionals that match molecular beams, one of them RPBE), the mean absolute error was 0.41 eV (46% of the mean size) in rev-vdW-DF2, 0.50 (55%) in r²SCAN+rVV10, 0.35 (39%) in optB88-vdW and 0.16 (18%) in RPBE. On average rev-vdW-DF2 put the 7 from the gas 0.56 eV (77%) too low, the 5 splittings on the surface 0.29 eV (31%) too low and the 3 recombinations 0.28 eV (22%) too high. In rev-vdW-DF2, 29 differences between them of over 0.2 eV (0.87 on average) were 58% off, and 86% had the right sign. So rev-vdW-DF2 missed our pass mark (0.2 eV and 25%, with differences under 50% off and 85% right in sign). RPBE met it. Trends between faces are barely tested. No measured case had a halogen, a precursor or a large ligand, or was on Mo or a silicide.", "Against 9 binding energies of H, O and small molecules on Ru, Rh and Ir, derived from measurements, the mean absolute error was 0.33 eV (29% of the mean size) in rev-vdW-DF2, 0.49 (43%) in r²SCAN+rVV10, 0.33 (29%) in optB88-vdW and 0.29 (25%) in RPBE. In rev-vdW-DF2, all of them were too strong. RPBE's error is mostly that of NH₃ and two alkanes, which it binds too weakly or not at all. In rev-vdW-DF2, 7 differences between them of over 0.2 eV (0.61 on average) were 25% off, and 100% had the right sign. So rev-vdW-DF2 missed our pass mark (0.2 eV and 25%, with differences under 50% off and 85% right in sign). Trends between faces are barely tested. No measured case had a halogen, a precursor or a large ligand, or was on Mo or a compound."], "this_network": {"fragments": 79, "steps": {"with a saddle": 131, "with no saddle on their lowest proposed path": 1}, "layers": 17}, "how_steps_are_given": "Each functional's list is the reaction energy and the barrier (electronic, in eV), and log10 of the rate constant per second at 200, 300 and 400 °C. All are for the bare face, and count from reactants that lie apart, so crowding changes them. A rate is the constant times each reactant's coverage, and a landing's is for one site at its dose's pressure. The bonds and the prefactor are rev-vdW-DF2's, and the prefactor goes with the electronic barrier at 300 °C. The lists of fastest steps rank only scissions, chosen transfers and desorption, and not additions or most other reverse steps, which may be faster.", "cycle": {"simulation": "rev-vdW-DF2's at 400 °C", "outcome": "self-limited growth, with solid C favoured", "its last cycle's balance for each Ni atom, to two figures, without traces but with side reactions, which an endless supply of gas can make huge": "Ni(acac)2(g) + 130 (CH3)2NNH2(g) → Ni(s) + 0.12 CH2CO(g) + 3.5 C2H2(g) + 250 HCN(g) + 3.9 CO(g) + 380 H2(g) + 0.58 N2(g)", "route": "One closed route along that cycle's net flows, for one unit of Ni. Others run beside it, so its net reaction needn't be the balance.", "net": {"reaction": "Ni(acac)2(g) + 6 (CH3)2NNH2(g) → Ni(s) + 3 C2H2(g) + 12 HCN(g) + 4 CO(g) + 22 H2(g)", "electronic energy, and free energy at 200, 300 and 400 °C with each gas at 1 bar, in eV": {"rev-vdW-DF2": [31.55, 2.7, -2.07, -6.89], "r²SCAN+rVV10": [35.12, 6.27, 1.51, -3.31], "optB88-vdW": [29.93, 1.08, -3.68, -8.5], "RPBE": [26.56, -2.28, -7.05, -11.87]}, "agreement": "The functionals disagree on the sign at 300 °C, where they differ by up to 8.56 eV, or 239% of its mean size.", "by_other_methods": {"about": "Enthalpy at 298 K, partly from measurement. The gases and the solid's free atoms are in each method, in Gaussians, with rev-vdW-DF2's vibrations. The atoms condense by their elements' measured enthalpies of sublimation (CRC Handbook, 2000), and a compound forms from its elements in rev-vdW-DF2. It has no spin–orbit coupling, whose lowering of a heavy atom would put deposition further downhill. No rate or simulation uses it. Against the tabulated enthalpies of 12 reductions of gaseous halides and oxides by H₂, the mean absolute error was 0.46 eV (20% of the mean size) in ωB97M-V, 0.55 (23%) in ωB97M(2) and 0.35 (15%) in CCSD(T). So ωB97M-V missed our pass mark (0.5 eV and 15%). On the 26 reactions by which the slabs' methods were checked, the mean absolute error was 0.72 eV (21% of the mean size) in ωB97M-V, 0.85 (25%) in ωB97M(2) and 0.32 (9.4%) in CCSD(T). On the 3 that burn ligands, the mean absolute error was 1.68 eV (2.7% of the mean size) in ωB97M-V, 1.68 (2.7%) in ωB97M(2) and 0.32 (2.1%) in CCSD(T) (on the 1 that gave a value). No scored case had Rh or Ir. The double hybrid ωB97M(2) can break down on Ni and Co complexes: it gives 4.0 eV for Ni(CO)4 → Ni + 4 CO, over twice CCSD(T)'s 1.9. No scored case had Co.", "enthalpy_at_25_°C_eV": {"CCSD(T)": 21.45, "ωB97M-V": 23.77, "ωB97M(2)": 23.04}}}, "doses": [{"dose": "Ni(acac)2", "sum": "Ni(acac)2(g) → Ni(s) + 4 CO(g) + 7 H2(g) + 3 C2*", "steps": [{"step": "Ni(acac)2(g) → Ni(acac)2*", "rev-vdW-DF2": [-2.17, 0.0, 3.7, 3.7, 3.6], "r²SCAN+rVV10": [-2.93, 0.0, 3.7, 3.7, 3.6], "optB88-vdW": [-2.18, 0.0, 3.7, 3.7, 3.6], "RPBE": [1.53, 1.53, -20.2, -17.4, -15.4]}, {"step": "Ni(acac)2* → Ni(CH3C(O)CHC(CH2)O)(acac)* + H*", "rev-vdW-DF2": [-0.3, 0.44, 10.3, 10.9, 11.4], "r²SCAN+rVV10": [-0.62, 0.17, 13.0, 13.1, 13.1], "optB88-vdW": [-0.28, 0.49, 9.8, 10.5, 11.0], "RPBE": [-0.27, 0.43, 10.5, 11.1, 11.5], "bonds_at_the_saddle": "C–H 1.45 Å", "log10_prefactor": 14.8}, {"step": "Ni(CH3C(O)CHC(CH2)O)(acac)* → Ni(acac)* + CH3C(O)CHC(CH2)O*", "rev-vdW-DF2": [0.56, 0.98, 3.1, 5.0, 6.2], "r²SCAN+rVV10": [0.72, 1.06, 2.3, 4.2, 5.6], "optB88-vdW": [0.54, 0.96, 3.4, 5.2, 6.4], "RPBE": [-0.55, 0.63, 6.8, 8.0, 8.8], "bonds_at_the_saddle": "Ni–O 2.53 Å", "log10_prefactor": 13.6}, {"step": "Ni(acac)* → Ni(CH3C(O)CHC(CH2)O)* + H*", "rev-vdW-DF2": [-0.26, 0.46, 8.8, 9.4, 9.8], "r²SCAN+rVV10": [-0.41, 0.36, 9.8, 10.2, 10.5], "optB88-vdW": [-0.16, 0.6, 7.3, 8.1, 8.7], "RPBE": [0.6, 1.32, -0.3, 1.8, 3.3], "bonds_at_the_saddle": "C–H 1.45 Å", "log10_prefactor": 13.4}, {"step": "Ni(CH3C(O)CHC(CH2)O)* → Ni* + CH3C(O)CHC(CH2)O*", "rev-vdW-DF2": [0.57, 0.85, 4.1, 5.7, 6.8], "r²SCAN+rVV10": [0.6, 0.94, 3.2, 4.9, 6.1], "optB88-vdW": [0.65, 0.84, 4.2, 5.8, 6.8], "RPBE": [0.79, 0.92, 3.3, 5.0, 6.2], "bonds_at_the_saddle": "Ni–O 2.52 Å", "log10_prefactor": 13.1}, {"step": "CH3C(O)CHC(CH2)O* → CH2C(O)CHC(CH2)O* + H*", "times": "2", "rev-vdW-DF2": [-0.03, 0.59, 7.7, 8.6, 9.2], "r²SCAN+rVV10": [-0.01, 0.77, 5.8, 7.0, 7.9], "optB88-vdW": [0.06, 0.66, 7.0, 8.0, 8.7], "RPBE": [0.25, 0.73, 6.3, 7.4, 8.2], "bonds_at_the_saddle": "C–H 1.47 Å", "log10_prefactor": 13.8}, {"step": "CH2C(O)CHC(CH2)O* → CH2C(O)CHCO* + CH2*", "times": "2", "rev-vdW-DF2": [0.37, 0.98, 4.1, 5.8, 7.0], "r²SCAN+rVV10": [0.48, 1.06, 3.2, 5.1, 6.4], "optB88-vdW": [0.49, 1.02, 3.7, 5.4, 6.7], "RPBE": [0.43, 0.96, 4.3, 5.9, 7.1], "bonds_at_the_saddle": "C–C 2.04 Å", "log10_prefactor": 14.4}, {"step": "CH2C(O)CHCO* → CH2C(CH)O* + CO*", "times": "2", "rev-vdW-DF2": [-0.39, 0.61, 7.4, 8.5, 9.2], "r²SCAN+rVV10": [-0.12, 0.84, 4.9, 6.4, 7.5], "optB88-vdW": [-0.4, 0.62, 7.3, 8.4, 9.2], "RPBE": [-0.54, 0.52, 8.3, 9.2, 9.9], "bonds_at_the_saddle": "C–C 1.86 Å", "log10_prefactor": 13.8}, {"step": "CH2C(CH)O* → CH2CO* + CH*", "times": "2", "rev-vdW-DF2": [-0.19, 0.53, 8.0, 9.0, 9.7], "r²SCAN+rVV10": [0.01, 0.6, 7.3, 8.4, 9.2], "optB88-vdW": [-0.16, 0.54, 7.9, 8.9, 9.6], "RPBE": [-0.27, 0.49, 8.5, 9.4, 10.0], "bonds_at_the_saddle": "C–C 1.92 Å", "log10_prefactor": 13.7}, {"step": "CH2CO* → CHCO* + H*", "times": "2", "rev-vdW-DF2": [-0.42, 0.43, 10.0, 10.6, 11.0], "r²SCAN+rVV10": [-0.39, 0.49, 9.4, 10.1, 10.6], "optB88-vdW": [-0.33, 0.55, 8.8, 9.6, 10.2], "RPBE": [-0.35, 0.49, 9.4, 10.0, 10.5], "bonds_at_the_saddle": "C–H 1.39 Å", "log10_prefactor": 14.4}, {"step": "CHCO* → CO* + CH*", "times": "2", "rev-vdW-DF2": [-0.83, 0.31, 10.2, 10.8, 11.2], "r²SCAN+rVV10": [-0.58, 0.49, 8.3, 9.2, 9.8], "optB88-vdW": [-0.88, 0.3, 10.3, 10.9, 11.2], "RPBE": [-0.91, 0.24, 10.9, 11.4, 11.7], "bonds_at_the_saddle": "C–C 1.80 Å", "log10_prefactor": 13.5}, {"step": "CO* → CO(g)", "times": "4", "rev-vdW-DF2": [2.01, 2.01, -4.7, -1.1, 1.4], "r²SCAN+rVV10": [2.03, 2.03, -4.9, -1.3, 1.2], "optB88-vdW": [1.93, 1.93, -3.9, -0.4, 2.0], "RPBE": [1.48, 1.48, 1.0, 3.6, 5.4], "log10_prefactor": 16.5}, {"step": "CH2* → CH* + H*", "times": "2", "rev-vdW-DF2": [-0.38, 0.29, 10.8, 11.2, 11.5], "r²SCAN+rVV10": [-0.29, 0.35, 10.0, 10.6, 11.0], "optB88-vdW": [-0.36, 0.31, 10.5, 10.9, 11.3], "RPBE": [-0.33, 0.32, 10.4, 10.9, 11.3], "bonds_at_the_saddle": "C–H 1.67 Å", "log10_prefactor": 13.7}, {"step": "2 CH* → C2H2*", "times": "3", "rev-vdW-DF2": [-0.32, 0.75, 5.0, 6.5, 7.4], "r²SCAN+rVV10": [-0.52, 0.66, 6.0, 7.3, 8.1], "optB88-vdW": [-0.28, 0.78, 4.6, 6.1, 7.2], "RPBE": [-0.31, 0.78, 4.7, 6.2, 7.2], "bonds_at_the_saddle": "C–C 1.90 Å", "log10_prefactor": 13.0}, {"step": "C2H2* → CHC* + H*", "times": "3", "rev-vdW-DF2": [0.31, 1.13, 2.9, 4.8, 6.1], "r²SCAN+rVV10": [0.29, 1.13, 2.9, 4.8, 6.2], "optB88-vdW": [0.34, 1.17, 2.4, 4.4, 5.8], "RPBE": [0.39, 1.24, 1.7, 3.9, 5.3], "bonds_at_the_saddle": "C–H 1.77 Å", "log10_prefactor": 14.7}, {"step": "CHC* → C2* + H*", "times": "3", "rev-vdW-DF2": [0.51, 1.3, 1.0, 3.1, 4.7], "r²SCAN+rVV10": [0.42, 1.28, 1.2, 3.3, 4.8], "optB88-vdW": [0.53, 1.35, 0.4, 2.6, 4.2], "RPBE": [0.57, 1.35, 0.4, 2.7, 4.3], "bonds_at_the_saddle": "C–H 1.46 Å", "log10_prefactor": 14.5}, {"step": "2 H* → H2*, with no saddle by assumption", "times": "7", "note": "Many starts of H2* fell apart as they relaxed on the learned potential PET-MAD, so the simulation lets it split and rejoin with no saddle, beside any path that has one. DFT didn't test that.", "reaction_energy_eV": {"rev-vdW-DF2": 0.82, "r²SCAN+rVV10": 0.85, "optB88-vdW": 0.79, "RPBE": 0.76}}, {"step": "H2* → H2(g)", "times": "7", "rev-vdW-DF2": [0.26, 0.26, 11.8, 12.2, 12.4], "r²SCAN+rVV10": [0.35, 0.35, 10.9, 11.4, 11.7], "optB88-vdW": [0.2, 0.2, 12.5, 12.7, 12.9], "RPBE": [0.0, 0.0, 13.0, 13.1, 13.1], "log10_prefactor": 14.4}, {"step": "Ni* → Ni(s)", "reaction_energy_eV": {"rev-vdW-DF2": -1.17, "r²SCAN+rVV10": -1.26, "optB88-vdW": -1.11, "RPBE": -1.05}}]}, {"dose": "(CH3)2NNH2", "sum": "6 (CH3)2NNH2(g) + 3 C2* → 3 C2H2(g) + 12 HCN(g) + 15 H2(g)", "steps": [{"step": "(CH3)2NNH2(g) → (CH3)2NNH2*", "times": "6", "rev-vdW-DF2": [-1.42, 0.0, 5.0, 5.0, 4.9], "r²SCAN+rVV10": [-1.64, 0.0, 5.0, 5.0, 4.9], "optB88-vdW": [-1.47, 0.0, 5.0, 5.0, 4.9], "RPBE": [-0.17, 0.0, 1.2, 1.1, 1.1]}, {"step": "(CH3)2NNH2* → CH3N(CH2)NH2* + H*", "times": "6", "rev-vdW-DF2": [-0.1, 0.77, 6.6, 7.7, 8.6], "r²SCAN+rVV10": [-0.17, 0.9, 5.2, 6.6, 7.6], "optB88-vdW": [-0.01, 0.85, 5.7, 7.0, 8.0], "RPBE": [0.12, 0.79, 6.3, 7.5, 8.4], "bonds_at_the_saddle": "C–H 1.57 Å", "log10_prefactor": 14.5}, {"step": "CH3N(CH2)NH2* → CH3N(CH)NH2* + H*", "times": "6", "rev-vdW-DF2": [-0.13, 0.59, 8.2, 9.0, 9.7], "r²SCAN+rVV10": [0.07, 0.65, 7.6, 8.6, 9.3], "optB88-vdW": [-0.06, 0.69, 7.1, 8.2, 8.9], "RPBE": [-0.24, 0.71, 6.9, 8.0, 8.7], "bonds_at_the_saddle": "C–H 1.66 Å", "log10_prefactor": 14.2}, {"step": "CH3N(CH)NH2* → CH3NCH* + NH2*", "times": "6", "rev-vdW-DF2": [-1.4, 0.33, 9.8, 10.3, 10.6], "r²SCAN+rVV10": [-1.59, 0.26, 10.5, 10.8, 11.1], "optB88-vdW": [-1.41, 0.3, 10.1, 10.6, 10.9], "RPBE": [-1.19, 0.52, 7.7, 8.6, 9.2], "bonds_at_the_saddle": "N–N 1.87 Å", "log10_prefactor": 13.1}, {"step": "CH3NCH* → CH3NC* + H*", "times": "6", "rev-vdW-DF2": [-0.2, 0.76, 6.9, 8.1, 9.0], "r²SCAN+rVV10": [-0.06, 0.74, 7.0, 8.2, 9.1], "optB88-vdW": [-0.19, 0.78, 6.6, 7.9, 8.8], "RPBE": [-0.41, 0.69, 7.6, 8.7, 9.5], "bonds_at_the_saddle": "C–H 1.55 Å", "log10_prefactor": 14.8}, {"step": "CH3NC* → CH2NC* + H*", "times": "6", "rev-vdW-DF2": [0.39, 1.15, 0.5, 2.3, 3.6], "r²SCAN+rVV10": [0.45, 1.07, 1.3, 3.0, 4.2], "optB88-vdW": [0.44, 1.26, -0.7, 1.3, 2.8], "RPBE": [0.52, 1.57, -4.0, -1.4, 0.5], "bonds_at_the_saddle": "C–H 1.58 Å", "log10_prefactor": 12.4}, {"step": "CH2NC* → CHNC* + H*", "times": "6", "rev-vdW-DF2": [0.15, 0.7, 5.9, 7.0, 7.7], "r²SCAN+rVV10": [0.01, 0.5, 8.1, 8.7, 9.2], "optB88-vdW": [0.28, 0.85, 4.4, 5.7, 6.6], "RPBE": [0.62, 1.15, 1.2, 3.1, 4.4], "bonds_at_the_saddle": "C–H 1.67 Å", "log10_prefactor": 13.1}, {"step": "CHNC* → CN* + CH*", "times": "6", "rev-vdW-DF2": [-0.69, 0.4, 9.3, 10.0, 10.5], "r²SCAN+rVV10": [-0.89, 0.4, 9.3, 10.0, 10.6], "optB88-vdW": [-0.71, 0.38, 9.5, 10.2, 10.7], "RPBE": [-0.67, 0.38, 9.5, 10.2, 10.7], "bonds_at_the_saddle": "N–C 1.82 Å", "log10_prefactor": 13.5}, {"step": "C2* → 2 C*", "times": "3", "rev-vdW-DF2": [0.36, 1.46, -2.3, 0.4, 2.3], "r²SCAN+rVV10": [0.66, 1.79, -5.7, -2.5, -0.2], "optB88-vdW": [0.37, 1.49, -2.6, 0.1, 2.0], "RPBE": [0.51, 1.56, -3.3, -0.4, 1.6], "bonds_at_the_saddle": "C–C 2.00 Å", "log10_prefactor": 13.3}, {"step": "NH2* → NH* + H*", "times": "6", "rev-vdW-DF2": [-0.38, 0.74, 7.2, 8.2, 9.0], "r²SCAN+rVV10": [-0.31, 0.8, 6.5, 7.7, 8.5], "optB88-vdW": [-0.32, 0.82, 6.3, 7.5, 8.3], "RPBE": [-0.23, 0.87, 5.7, 7.0, 8.0], "bonds_at_the_saddle": "N–H 1.36 Å", "log10_prefactor": 14.7}, {"step": "2 CH* → C2H2*", "times": "3", "values": "as above"}, {"step": "C2H2* → C2H2(g)", "times": "3", "rev-vdW-DF2": [2.83, 2.83, -12.8, -7.6, -4.0], "r²SCAN+rVV10": [2.99, 2.99, -14.6, -9.1, -5.3], "optB88-vdW": [2.65, 2.65, -10.9, -6.1, -2.7], "RPBE": [1.99, 1.99, -3.9, -0.3, 2.2], "log10_prefactor": 17.2}, {"step": "NH* → H* + N*", "times": "6", "rev-vdW-DF2": [0.29, 1.37, 0.8, 3.1, 4.7], "r²SCAN+rVV10": [0.36, 1.47, -0.3, 2.2, 3.9], "optB88-vdW": [0.32, 1.43, 0.2, 2.6, 4.3], "RPBE": [0.35, 1.4, 0.5, 2.8, 4.4], "bonds_at_the_saddle": "N–H 1.39 Å", "log10_prefactor": 15.1}, {"step": "C* + N* → CN*", "times": "6", "rev-vdW-DF2": [-0.42, 1.44, -1.7, 1.0, 2.8], "r²SCAN+rVV10": [-0.78, 1.46, -1.9, 0.7, 2.6], "optB88-vdW": [-0.45, 1.45, -1.8, 0.9, 2.7], "RPBE": [-0.55, 1.4, -1.2, 1.3, 3.1], "bonds_at_the_saddle": "C–N 1.88 Å", "log10_prefactor": 13.6}, {"step": "CN* + H* → HCN*", "times": "12", "rev-vdW-DF2": [-0.07, 1.0, 3.3, 5.2, 6.5], "r²SCAN+rVV10": [0.06, 1.1, 2.3, 4.3, 5.7], "optB88-vdW": [-0.07, 1.02, 3.1, 5.0, 6.3], "RPBE": [-0.09, 1.0, 3.3, 5.2, 6.5], "bonds_at_the_saddle": "C–H 1.66 Å", "log10_prefactor": 13.9}, {"step": "HCN* → HCN(g)", "times": "12", "rev-vdW-DF2": [1.7, 1.7, -0.9, 2.2, 4.3], "r²SCAN+rVV10": [1.92, 1.92, -3.2, 0.3, 2.7], "optB88-vdW": [1.55, 1.55, 0.7, 3.5, 5.4], "RPBE": [0.83, 0.83, 8.3, 9.8, 10.8], "log10_prefactor": 17.1}, {"step": "2 H* → H2*, with no saddle by assumption", "times": "15", "values": "as above"}, {"step": "H2* → H2(g)", "times": "15", "values": "as above"}]}]}, "competing_reactions": {"fastest_steps_of_each_reactant_and_ligand": {"Ni(acac)2*": [{"step": "Ni(acac)2* → Ni(CH3C(O)CHC(CH2)O)(acac)* + H*", "values": "as above"}, {"step": "Ni(acac)2* → Ni(acac)* + acac*", "note": "Its lowest proposed path only rose, with no saddle, so the barrier is a lower bound for that path.", "rev-vdW-DF2": [0.31, 0.6, 7.4, 8.6, 9.4], "r²SCAN+rVV10": [0.21, 0.39, 9.7, 10.5, 11.1], "optB88-vdW": [0.26, 0.52, 8.3, 9.3, 10.0], "RPBE": [-0.87, 0.25, 11.2, 11.7, 12.1], "log10_prefactor": 13.9}, {"step": "Ni(acac)2* + H* → Ni(acac)* + Hacac*", "note": "Its top is the highest of several saddles.", "rev-vdW-DF2": [0.78, 1.18, 0.7, 3.1, 4.9], "r²SCAN+rVV10": [0.92, 1.28, -0.3, 2.3, 4.2], "optB88-vdW": [0.71, 1.09, 1.6, 3.9, 5.5], "RPBE": [-0.58, 0.56, 7.3, 8.6, 9.5], "bonds_at_the_saddle": "Ni–O 2.45 Å, O–H 0.99 Å", "log10_prefactor": 13.6}, {"step": "Ni(acac)2* → Ni(acac)2(g)", "rev-vdW-DF2": [2.17, 2.17, -2.7, 1.5, 4.3], "r²SCAN+rVV10": [2.93, 2.93, -10.7, -5.2, -1.3], "optB88-vdW": [2.18, 2.18, -2.7, 1.4, 4.3], "RPBE": [-1.53, 0.0, 13.0, 13.1, 13.1], "log10_prefactor": 20.6}], "(CH3)2NNH2*": [{"step": "(CH3)2NNH2* → CH3N(CH2)NH2* + H*", "values": "as above"}, {"step": "(CH3)2NNH2* → (CH3)2NNH2(g)", "rev-vdW-DF2": [1.42, 1.42, 3.5, 6.0, 7.6], "r²SCAN+rVV10": [1.64, 1.64, 1.2, 4.0, 6.0], "optB88-vdW": [1.47, 1.47, 3.0, 5.5, 7.3], "RPBE": [0.17, 0.17, 13.0, 13.1, 13.1], "log10_prefactor": 18.4}], "acac*": [{"step": "acac* → CH3C(O)CHC(CH2)O* + H*", "rev-vdW-DF2": [-0.05, 0.72, 7.3, 8.4, 9.2], "r²SCAN+rVV10": [-0.11, 0.85, 5.8, 7.2, 8.2], "optB88-vdW": [0.0, 0.74, 7.0, 8.2, 9.0], "RPBE": [0.05, 0.65, 7.9, 8.9, 9.7], "bonds_at_the_saddle": "C–H 1.47 Å", "log10_prefactor": 14.7}]}, "the_precursor_alone": {"about": "One dose and purge of the precursor on the clean face at 400 °C, in rev-vdW-DF2's simulation.", "gases_given_off_less_taken_up_per_nm2": {"H2(g)": 11, "CO(g)": 6.3, "Ni(acac)2(g)": -1.6, "CH2CO(g)": 0.056}, "left_on_each_nm2": {"C2*": 4.7, "C*": 0.093}, "one_of_its_routes": "Ni(acac)2(g) → Ni(s) + 4 CO(g) + 7 H2(g) + 3 C2*", "steps": [{"step": "Ni(acac)2(g) → Ni(acac)2*", "values": "as above"}, {"step": "Ni(acac)2* → Ni(CH3C(O)CHC(CH2)O)(acac)* + H*", "values": "as above"}, {"step": "Ni(CH3C(O)CHC(CH2)O)(acac)* → Ni(acac)* + CH3C(O)CHC(CH2)O*", "values": "as above"}, {"step": "Ni(acac)* → Ni(CH3C(O)CHC(CH2)O)* + H*", "values": "as above"}, {"step": "Ni(CH3C(O)CHC(CH2)O)* → Ni* + CH3C(O)CHC(CH2)O*", "values": "as above"}, {"step": "CH3C(O)CHC(CH2)O* → CH2C(O)CHC(CH2)O* + H*", "times": "2", "values": "as above"}, {"step": "CH2C(O)CHC(CH2)O* → CH2C(O)CHCO* + CH2*", "times": "2", "values": "as above"}, {"step": "CH2C(O)CHCO* → CH2C(CH)O* + CO*", "times": "2", "values": "as above"}, {"step": "CH2C(CH)O* → CH2CO* + CH*", "times": "2", "values": "as above"}, {"step": "CH2CO* → CHCO* + H*", "times": "2", "values": "as above"}, {"step": "CHCO* → CO* + CH*", "times": "2", "values": "as above"}, {"step": "CO* → CO(g)", "times": "4", "values": "as above"}, {"step": "CH2* → CH* + H*", "times": "2", "values": "as above"}, {"step": "2 CH* → C2H2*", "times": "3", "values": "as above"}, {"step": "C2H2* → CHC* + H*", "times": "3", "values": "as above"}, {"step": "CHC* → C2* + H*", "times": "3", "values": "as above"}, {"step": "2 H* → H2*, with no saddle by assumption", "times": "7", "values": "as above"}, {"step": "H2* → H2(g)", "times": "7", "values": "as above"}, {"step": "Ni* → Ni(s)", "values": "as above"}]}, "by_thermodynamics": {"about": "Each reactant's most favourable overall reaction by itself or with the film, whatever its rate, among the calculated solids and this network's gases, by rev-vdW-DF2's free energy at 300 °C.", "Ni(acac)2": {"reaction": "Ni(acac)2(g) → Ni(s) + 9/2 C(s) + 2 CO2(g) + 7/2 CH4(g)", "electronic energy, and free energy at 200, 300 and 400 °C with each gas at 1 bar, in eV": {"rev-vdW-DF2": [-2.75, -5.83, -6.41, -6.97], "r²SCAN+rVV10": [-2.54, -5.63, -6.2, -6.77], "optB88-vdW": [-2.71, -5.79, -6.37, -6.93], "RPBE": [-3.05, -6.14, -6.71, -7.27]}, "agreement": "The functionals agree on the sign at 300 °C, where they differ by up to 0.51 eV, or 8% of its mean size."}, "(CH3)2NNH2": {"reaction": "(CH3)2NNH2(g) → N2(g) + 2 CH4(g)", "electronic energy, and free energy at 200, 300 and 400 °C with each gas at 1 bar, in eV": {"rev-vdW-DF2": [-1.71, -3.26, -3.54, -3.81], "r²SCAN+rVV10": [-1.76, -3.32, -3.59, -3.87], "optB88-vdW": [-1.83, -3.38, -3.66, -3.94], "RPBE": [-2.3, -3.86, -4.13, -4.41]}, "agreement": "The functionals agree on the sign at 300 °C, where they differ by up to 0.59 eV, or 16% of its mean size."}}, "decomposition_in_the_gas": {"method": "Single points in Gaussian bases in our DFT code, on PBE0-D3(BJ) structures, for the single steps that a search with the learned potential OrbMol-v2 found likeliest. Saddles have transition-state theory's rates, and bonds that break without one a ceiling, from rejoining at every collision. The rates are for 10 Pa of the vapour in 100 Pa of N2, and are forward ones alone, so less is lost where the products rejoin. Surfaces, chains and routes of several steps aren't counted, and can be far faster. Against 5 measured rates of silanes' and aluminium alkyls' eliminations at high pressure, the rates were off by a mean factor of 18.1 in ωB97M-V, 19.8 in PBE0-D3(BJ) and 86.0 in r²SCAN-D4. As free-energy barriers, in ωB97M-V, 8 differences between them of over 0.2 eV (0.68 on average) were 29% off, and 100% had the right sign. So ωB97M-V missed our pass mark (tenfold, with differences under 50% off and 85% right in sign). No transition metal's rate was checked, nor the slowing at low pressure. These rates aren't in the simulation.", "Ni(acac)2": {"fastest_at_400_°C": "Ni(acac)2 → Ni(acac)(CH3) + CH3C(O)CHCO", "doubts": ["Some of these results are doubtful; see the notes after them."], "log10 of a ceiling on the calculated channels' forward rate per second at 200, 300 and 400 °C": {"ωB97M-V": [-10.2, -6.0, -3.0], "PBE0-D3(BJ)": [-9.4, -5.3, -2.4], "r²SCAN-D4": [-10.0, -4.3, -0.3], "ωB97M(2)": [-12.4, -6.2, -1.9], "CCSD(T)": [-10.5, -4.7, -0.6]}, "notes_on_the_results": {"doubts": ["The fastest channel, Ni(acac)2 → Ni(acac)(CH3) + CH3C(O)CHCO, needs a change of spin, so its real rate may be lower by many powers of ten.", "ωB97M-V's barrier of Ni(acac)2 → Ni(acac)(CH3) + CH3C(O)CHCO is 31 kJ/mol above CCSD(T)'s 192 (both electronic), so the main value is unsure."]}}, "(CH3)2NNH2": {"fastest_at_400_°C": "(CH3)2NNH2 → N(CH3)2 + NH2", "log10 of a ceiling on the calculated channels' forward rate per second at 200, 300 and 400 °C": {"ωB97M-V": [-9.6, -4.9, -1.7], "PBE0-D3(BJ)": [-8.5, -4.0, -1.1], "r²SCAN-D4": [-6.3, -2.5, 0.1], "ωB97M(2)": [-10.2, -5.3, -2.0], "CCSD(T)": [-9.4, -4.7, -1.6]}}}}, "simulated_growth": {"about": "Simulated every 25 °C. Growth is the metal's atoms a nm² in the last cycle, and counts from 0.15. It's unlimited, as in chemical vapour deposition, if it's over 30 or if a dose of the precursor by itself still deposits over a quarter as much after 200 to 1,900 s of it, on the shared steps, which lack any traps or routes that this cycle's add. That deposit may then still be changing, by tenfold or more. What one reactant deposits otherwise is named at about that share, and etching is a net loss of the metal. Such rates assume an endless supply of gas. Self-limited growth needn't be saturated, since the cycle may clear the residues that stop a reactant by itself. A window is where growth is self-limited, the metal's share of the deposit is within 9 at.% of the film's, the precursor doesn't go on depositing with its residues, and no foreign solid is named. One is named only if it's favoured at the end of every dose (in unlimited growth, of the precursor's), among the elements and the incomplete set of compounds, nearly all binary, that were calculated. The face also has to hold over one atom a nm² of each of its foreign elements, even if only in whole ligands, so a solid may be favoured within a window too. Of several, the one that gains most for each of its atoms is named, though another may be more stable. All four functionals put every checked deposition from a halide, a carbonyl or RuO4 too far uphill, by about half of its enthalpy's mean size, so a lack of growth, or etching, may be false even where they agree.", "doubt": "With no Hubbard U, rev-vdW-DF2 forms NiO from its elements with a static energy of -1.50 eV, 40% less in size than r²SCAN+rVV10's -2.51, so it may miss an oxide. The precursor's carbon has no sink in the model's main runs, so any that stays shuts the face, and limits the growth by assumption. A lack of deposition by the precursor alone, or a window's upper end, is therefore no sign that it's stable. In the other limit, if its carbon can also become graphite with no barrier, which may be too easy, the precursor alone first goes on depositing at 225 °C in rev-vdW-DF2. Only bare C atoms and chains become graphite, so any other fragments can jam the face, and delay that by over 100 K.", "rev-vdW-DF2": {"outcomes": {"50 to 350 °C": "no growth of Ni, with solid C favoured", "375 to 500 °C": "self-limited growth, with solid C favoured", "525 to 625 °C": "no growth of Ni, with solid C favoured", "650 °C": "self-limited growth, with solid C favoured"}, "°C": [100, 150, 200, 250, 300, 350, 400], "Ni in a cycle": [0, 0, 0, 0.011, 0.051, 0.15, 0.34], "Ni from the precursor alone, with no sink for its carbon": [0, 0, 0, 0, 0, 0, 0], "Ni from the precursor alone, if its residues can form solids, and its carbon graphite, with no barrier": [0, 0, 0.069, 2.1, 30, 280, 1900], "C left in broken ligands by its first dose": [9.5, 9.5, 9.4, 9.0, 9.5, 9.5, 9.5], "at_350_°C_where_the_cycles_give_no_growth": {"left_on_each_nm2": {"C2*": 4.3, "N*": 0.1, "CN*": 0.097, "C*": 0.076}, "most_limiting_step": "C2H2* → C2H2(g), in the dose and purge of (CH3)2NNH2. Its barrier on the bare face is 2.83 eV. Made ten times faster both ways, it raises the growth a few cycles later from 0.15 to 0.79, the most of 28 tried that pile up no residue. Over the last 20 of 200 more cycles the mean growth is 0.79 with that haste, and 0.15 without."}}, "r²SCAN+rVV10": {"outcomes": {"50 to 650 °C": "no growth of Ni, with solid C favoured"}, "°C": [100, 150, 200, 250, 300, 350, 400], "Ni in a cycle": [0, 0, 0, 0, 0, 0.0073, 0.021], "Ni from the precursor alone, with no sink for its carbon": [0, 0, 0, 0, 0, 0, 0], "Ni from the precursor alone, if its residues can form solids, and its carbon graphite, with no barrier": [0, 0.014, 0.41, 8.4, 110, 990, 6300], "C left in broken ligands by its first dose": [8.1, 9.5, 9.5, 9.5, 9.5, 9.5, 9.5], "at_400_°C_where_the_cycles_give_no_growth": {"left_on_each_nm2": {"C2*": 4.7, "N*": 0.21}}}, "optB88-vdW": {"outcomes": {"50 to 250 °C": "no growth of Ni, with solid C favoured", "275 to 650 °C": "self-limited growth, with solid C favoured"}, "°C": [100, 150, 200, 250, 300, 350, 400], "Ni in a cycle": [0, 0, 0.011, 0.11, 0.47, 0.98, 1.0], "Ni from the precursor alone, with no sink for its carbon": [0, 0, 0, 0, 0, 0, 0], "Ni from the precursor alone, if its residues can form solids, and its carbon graphite, with no barrier": [0, 0.018, 0.35, 8.0, 100, 850, 5300], "C left in broken ligands by its first dose": [9.7, 9.5, 9.4, 9.4, 9.5, 9.5, 9.5], "at_250_°C_where_the_cycles_give_no_growth": {"left_on_each_nm2": {"CHC*": 2.4, "N*": 2.3, "C2*": 2.1, "CN*": 0.058}, "most_limiting_step": "C2H2* → C2H2(g), in the dose and purge of (CH3)2NNH2. Its barrier on the bare face is 2.65 eV. Made ten times faster both ways, it raises the growth a few cycles later from 0.11 to 0.48, the most of 29 tried that pile up no residue. Over the last 20 of 200 more cycles the mean growth is 0.48 with that haste, and 0.11 without."}}, "RPBE": {"outcomes": {"50 to 650 °C": "no growth of Ni"}, "°C": [100, 150, 200, 250, 300, 350, 400], "Ni in a cycle": [0, 0, 0, 0, 0, 0, 0], "Ni from the precursor alone, with no sink for its carbon": [0, 0, 0, 0, 0, 0, 0], "Ni from the precursor alone, if its residues can form solids, and its carbon graphite, with no barrier": [0, 0, 0, 0, 0, 0, 0], "C left in broken ligands by its first dose": [0, 0, 0, 0, 0, 0, 0], "at_400_°C_where_the_cycles_give_no_growth": {"left_on_each_nm2": {}}}, "rev-vdW-DF2, if every adsorbate crowds every other": {"50 to 375 °C": "no growth of Ni, with solid C favoured", "400 to 650 °C": "self-limited growth, with solid C favoured"}}, "one_simulated_cycle": {"about": "Cycle 4 of rev-vdW-DF2's simulation at 400 °C, on each nm². Only the largest amounts are given.", "doses": [{"dose": "Ni(acac)2", "gases_given_off_less_taken_up": {"H2(g)": 1.9, "CO(g)": 1.3, "HCN(g)": 0.93, "Ni(acac)2(g)": -0.34, "CH2CO(g)": 0.04}, "left_after_its_purge": {"C2*": 4.7, "C*": 0.093}}, {"dose": "(CH3)2NNH2", "gases_given_off_less_taken_up": {"H2(g)": 130, "HCN(g)": 86, "(CH3)2NNH2(g)": -44, "C2H2(g)": 1.2, "N2(g)": 0.2}, "left_after_its_purge": {"C2*": 3.7, "CN*": 0.87, "C*": 0.086, "N*": 0.066}}]}, "simulated_window_up_to_400_°C": {"rev-vdW-DF2": "none", "r²SCAN+rVV10": "none", "optB88-vdW": "none", "RPBE": "none", "agreement": "No functional has one.", "rev-vdW-DF2, if every adsorbate crowds every other": "none", "self-limited growth, without the window's other conditions": {"rev-vdW-DF2": "375 to 400 °C", "r²SCAN+rVV10": "none", "optB88-vdW": "275 to 400 °C", "RPBE": "none"}}}